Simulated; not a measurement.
{"step": "CH2COH* → CH2CO* + H*", "face": "Ir(111)", "about": "Part of a network of reactions for the thermal atomic layer deposition of Ir on itself. The slab was cut from the crystal at rev-vdW-DF2's lattice (a = 3.859 Å), and is 11.1 Å thick, with its lowest 67% of atoms held. In rev-vdW-DF2's tests of this slab with Cl, CO and an adatom, a finer k-mesh than the energies' moved an energy of adsorption by up to 0.02 eV (1.0%), a wider cell (where the site was the same) by 0.05 eV (2.3%), and more held layers by 0.06 eV (2.9%), where the percentages are of those energies' mean size.", "method": "Plane-wave PAW DFT in our DFT code. rev-vdW-DF2 made the structures and vibrations, from starts that learned potentials proposed, and r²SCAN+rVV10, optB88-vdW and RPBE are single points on those structures. optB88-vdW is close kin to rev-vdW-DF2, so their agreement shows little, and RPBE has no dispersion, so it binds large fragments too weakly. A star marks what is adsorbed. Each fragment is alone in its cell on a clean face, where a film that grows is crowded and rough. Energies are electronic, with no zero-point energy unless they say so. The slab is Ir96, with its lowest 64 atoms held, in a cell of 1.03 nm² by 27.5 Å, with a dipole correction. Its k-mesh is 2×2 shifted for structures and 3×3 shifted for energies, which are extrapolated from a Gaussian smearing of 0.2 eV. Each energy had a search for lower electronic states. rev-vdW-DF2's also tested for a magnet, and the other methods have spin only where it found one. Wavenumbers are with the slab held still, so by the reduced mass the stretch of a bond to one of its atoms is too low, by up to about half where that atom is much the lighter. Reactants and products are each at their lowest found, and apart, from runs that aren't among those timed here. Atoms count as bonded within 1.22 times the sum of their covalent radii plus 0.1 Å, and hollows of different stacking aren't told apart.", "search": "The learned potential PET-MAD began 18 scans and 40 guesses with the bonds half made, and refined the lowest, which it also tried at 24 other places. Another learned potential climbed from 32 copies of the lowest tops. DFT tried 3 of the lowest paths, and a lower one may exist. Moves between sites and conformers are taken to be faster than the step. One calculator jumped between all these structures, which is the likely cause of any warning on its trajectory's energy.", "known_errors": ["Against 15 barriers of small molecules on Ru, Rh, Ir and NiAl, derived from measurements (three are those of functionals that match molecular beams, one of them RPBE), the mean absolute error was 0.41 eV (46% of the mean size) in rev-vdW-DF2, 0.50 (55%) in r²SCAN+rVV10, 0.35 (39%) in optB88-vdW and 0.16 (18%) in RPBE. On average rev-vdW-DF2 put the 7 from the gas 0.56 eV (77%) too low, the 5 splittings on the surface 0.29 eV (31%) too low and the 3 recombinations 0.28 eV (22%) too high. In rev-vdW-DF2, 29 differences between them of over 0.2 eV (0.87 on average) were 58% off, and 86% had the right sign. So rev-vdW-DF2 missed our pass mark (0.2 eV and 25%, with differences under 50% off and 85% right in sign). RPBE met it. Trends between faces are barely tested. No measured case had a halogen, a precursor or a large ligand, or was on Mo or a silicide.", "A random 162 steps were searched again on PET-MAD alone, about three times as hard and from another seed. In rev-vdW-DF2 its top was over 0.1 eV lower (about 14% of a typical barrier) in 24, and that much higher in 11. Only 10 of the lower ones were converged saddles that lead to the products, and those were at most 0.5 eV lower.", "As a test of the program alone, VASP made r²SCAN+rVV10 single points on the same structures for 1099 steps of smaller fragments without spin. Its barriers differed from our DFT code's by a mean 0.004 eV (0.6% of their mean size), and by at most 0.03."], "outcome": "The top is a saddle that was converged on DFT's forces, with a negative curvature along its mode. DFT relaxations from its two sides gave the structures before and after it. Those could stop at 0.05 eV/Å, so either may be a shelf and no true minimum.", "top_above_the_reactants_eV": {"rev-vdW-DF2": 0.59, "r²SCAN+rVV10": 0.66, "optB88-vdW": 0.61, "RPBE": 0.69, "range": "0.10 eV, 16% of their mean size (0.07 eV without RPBE)"}, "reaction_energy_eV": {"rev-vdW-DF2": -0.07, "r²SCAN+rVV10": -0.19, "optB88-vdW": -0.04, "RPBE": 0.11, "range": "0.30 eV, 293% of their mean size (0.15 eV without RPBE)", "signs": "differ, but only by RPBE's"}, "rates": {"about": "By transition-state theory, at kT/h over the highest in free energy of the top and the two sides, with no tunnelling, diffusion or count of equivalent paths. Where two fragments meet, a constant is per site, and is to be multiplied by both coverages. The adsorbate's atoms vibrate harmonically on a rigid slab, with imaginary modes and those under 50 cm⁻¹ raised to that, which understates the entropy of what is loosely bound.", "°C": [200, 300, 400], "forward": {"rev-vdW-DF2_zero_point_change_to_the_top_eV": -0.19, "rev-vdW-DF2_prefactor_over_the_top_at_300_°C_per_s": "3.8e+12", "log10_rate_constant_per_s": {"rev-vdW-DF2": [8.3, 9.1, 9.7], "r²SCAN+rVV10": [7.5, 8.5, 9.1], "optB88-vdW": [8.1, 8.9, 9.5], "RPBE": [7.2, 8.2, 8.9], "range": [1.1, 0.9, 0.8], "range_without_RPBE": [0.8, 0.6, 0.6]}}, "backward": {"rev-vdW-DF2_zero_point_change_to_the_top_eV": -0.07, "rev-vdW-DF2_prefactor_over_the_top_at_300_°C_per_s": "9.7e+12", "log10_rate_constant_per_s": {"rev-vdW-DF2": [6.7, 7.8, 8.6], "r²SCAN+rVV10": [4.6, 6.1, 7.1], "optB88-vdW": [6.8, 7.9, 8.7], "RPBE": [7.4, 8.4, 9.1], "range": [2.8, 2.3, 2.0], "range_without_RPBE": [2.2, 1.8, 1.6]}}}, "in_rev-vdW-DF2": {"apart": {"CH2COH*": "C to 1 Ir (×2)", "CH2CO*": "C to 1 Ir; C to 3 Ir; O to 1 Ir", "H*": "H to 1 Ir"}, "along_the_path": {"before": {"eV_against_the_top_on_the_structures_mesh": -0.59, "parting_O5–H6_Å": 0.98, "bonded": "C to 1 Ir (×2)"}, "top": {"eV_against_the_top_on_the_structures_mesh": 0.0, "parting_O5–H6_Å": 1.37, "bonded": "C to 1 Ir (×2); H to 1 Ir"}, "after": {"eV_against_the_top_on_the_structures_mesh": -0.55, "parting_O5–H6_Å": 3.0, "bonded": "C to 1 Ir (×2); H to 1 Ir"}}, "at_the_top": {"bonds_to_the_slab_Å": {"C1–Ir(s)": [2.15], "C4–Ir(s)": [2.01], "H6–Ir(s)": [1.81]}, "own_bonds_Å": {"C1–H2": 1.1, "C1–H3": 1.1, "C1–C4": 1.48, "C4–O5": 1.26}, "bader_charge_e": -0.08, "bader_charges_e": {"C1": -0.11, "H2": 0.06, "H3": 0.06, "C4": 0.67, "O5": -1.02, "H6": 0.26}, "work_function_eV": {"clean": 5.75, "with_it": 5.59}, "d_band_centre_of_the_bonded_atoms_when_clean_eV": -2.13, "largest_move_of_a_slab_atom_Å": 0.13, "wavenumbers_cm-1": "1231i 113 140 228 404 414 473 615 679 748 954 991 1026 1153 1359 1475 2957 3024", "structure_Å": "C1 0.00 0.00 2.16; H2 -0.86 0.18 2.82; H3 0.90 0.51 2.52; C4 0.24 -1.44 1.89; O5 -0.19 -2.38 2.62; H6 -0.25 -3.43 1.74; Ir(s) -0.34 0.64 0.13; Ir(s) 1.04 -1.75 0.08; Ir(s) -0.34 -4.11 0.06"}}, "run_times": ["a search for a fragment's poses with the learned potential PET-MAD (102 atoms): 663 s on 16 vCPUs (AMD EPYC).", "a search for a step's saddles with the learned potential PET-MAD (102 atoms): 1,379 s on 16 vCPUs (AMD EPYC).", "rev-vdW-DF2 search for a saddle and its ends in our DFT code, with the learned potential PET-MAD choosing the steps, 2 runs (102 atoms): 1,020 to 1,132 s each on 16 vCPUs (AMD EPYC).", "rev-vdW-DF2 relaxation of a slab in our DFT code (96 atoms): 58 s on 16 vCPUs (AMD EPYC).", "rev-vdW-DF2 single point on a slab in our DFT code, with a search for lower electronic states, 3 runs (96 to 102 atoms): 30 to 706 s each on 16 vCPUs (AMD EPYC).", "r²SCAN+rVV10 single point on a slab in our DFT code, with a search for lower electronic states, 2 runs (96 to 102 atoms): 206 to 329 s each on 16 vCPUs (AMD EPYC).", "optB88-vdW single point on a slab in our DFT code, with a search for lower electronic states, 2 runs (96 to 102 atoms): 52 to 148 s each on 16 vCPUs (AMD EPYC).", "RPBE single point on a slab in our DFT code, with a search for lower electronic states, 2 runs (96 to 102 atoms): 39 to 96 s each on 16 vCPUs (AMD EPYC).", "searches for saddles and their ends with a learned potential, and not DFT (102 atoms): 8 s on one shared H100.", "rev-vdW-DF2 force constants of an adsorbate by finite differences in our DFT code (102 atoms): 1,099 s on 16 vCPUs (AMD EPYC)."]}